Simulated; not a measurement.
{"formula": "MgSi16O32", "space_group": "P2/m", "property": "spin–orbit splittings at the band edges", "method": {"name": "r²SCAN with spin–orbit coupling", "program": "dft", "known_error": "In our tests on 11 semiconductors with no atom heavier than tellurium, r²SCAN's split-off energies were typically 5% under the measured ones (in Carrier and Wei, arXiv:cond-mat/0403409), while its gaps are usually too narrow, and its spin splittings have had only one test against measurement (Sakano et al., arXiv:1205.3005)."}, "notes": ["The bands, and so the gap, were made self-consistent with spin–orbit coupling, with no atom moved.", "The crystal has an inversion, which with time reversal keeps every level twofold, so no band's spins are split.", "Coordinates of k are in the reciprocal axes of the conventional cell.", "The remaining notes are on the crystal's structure and ground state.", "The gap in r²SCAN is typically 20 to 30% too narrow, by our tests."], "structure": {"cell": {"a": 9.867, "b": 8.345, "c": 10.042, "beta": 90.14}, "sites": [["Mg", "1a", 0, 0, 0], ["Si", "4o", 0.1383, 0.1877, 0.6545], ["Si", "4o", 0.1558, 0.3127, 0.3689], ["Si", "4o", 0.3451, 0.3128, 0.8671], ["Si", "4o", 0.3637, 0.1878, 0.1556], ["O", "2m", 0.1714, 0, 0.6365], ["O", "2m", 0.3323, 0, 0.1365], ["O", "2n", 0.1258, 0.5, 0.344], ["O", "2n", 0.3748, 0.5, 0.8424], ["O", "4o", 0.0233, 0.2104, 0.3274], ["O", "4o", 0.1899, 0.284, 0.5245], ["O", "4o", 0.2144, 0.2575, 0.7835], ["O", "4o", 0.2833, 0.2561, 0.282], ["O", "4o", 0.3166, 0.284, 0.0237], ["O", "4o", 0.4755, 0.2105, 0.8202]], "relaxed_in": "r²SCAN", "starting_structure": "a calculated one from the Materials Project"}, "values": {"r²SCAN_gap_without_the_coupling_eV": 2.82, "r²SCAN_gap_with_the_coupling_eV": 2.82, "valence_top_at": "zone-boundary point k = (0.5, 0.5, −0.5)", "conduction_bottom_at": "zone-boundary point k = (0, 0, 0.5)", "valence_spin_splitting_meV": 0, "valence_spin_splitting_coefficient_α_eV_Å": 0, "conduction_spin_splitting_meV": 0, "conduction_spin_splitting_coefficient_α_eV_Å": 0}, "ground_state": {"method": "r²SCAN", "program": "dft", "energy_above_hull_meV_per_atom": 87, "magnetic_order": "none"}, "notes_on_the_results": {"notes": ["Without the coupling, neither edge is a threefold level that lies clear of the other bands, so no split-off energy is given."]}, "run_times": {"this_property": ["r²SCAN+SOC single point with band energies (49 atoms, 18 k-points, with a search for the band edges over many further k-points): 48 s on 16 vCPUs (AMD EPYC)."]}}